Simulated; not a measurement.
{"formula": "Cr2FeB2", "space_group": "P4/mbm", "property": "Bader charges", "method": {"name": "r²SCAN, with Bader's analysis of the density", "program": "our DFT code", "known_error": "In our tests on over 100 crystals, our DFT code's and VASP's mean charges of an element differed by 0.01 e in the median, and by about 0.3 e at most, in perchlorates, where our DFT code's match a calculation with all the electrons."}, "notes": ["A Bader charge is not an oxidation state: in a salt it's usually smaller, and in an alloy it also counts how the atoms share the space.", "Our own script averages the atoms' charges, and gives any maximum of the density on a bond between two like atoms of a non-metal or metalloid to those atoms.", "Electrons between the atoms, as in an electride, count as an atom's unless the density has a maximum there.", "The remaining notes are on the crystal's structure and ground state.", "r²SCAN puts the magnetic metals Cr, Fe and Co too low in energy beside many of their compounds, so one that has been made can seem unstable, most of all where that element is among its competing phases.", "r²SCAN can give a metal moments that are too large, or that the real one lacks, and can choose the wrong order."], "caution": "The crystal's structure or ground state is in some doubt; see the notes after the results.", "structure": {"cell": {"a": 5.508, "c": 2.896}, "sites": [["Cr", "4g", 0.1743, 0.6743, 0], ["Fe", "2b", 0, 0, 0.5], ["B", "4h", 0.3855, 0.8855, 0.5]], "relaxed_in": "r²SCAN", "starting_structure": "a calculated one from the Alexandria database"}, "values": {"mean_charges_e": {"Cr": 0.83, "Fe": 0.17, "B": -0.92}, "mean_basin_volumes_Å3": {"Cr": 8.6, "Fe": 9.9, "B": 8.4}}, "ground_state": {"method": "r²SCAN", "program": "our DFT code", "energy_above_hull_meV_per_atom": 26, "magnetic_order": "antiferromagnetic"}, "notes_on_the_results": {"notes": ["The remaining notes are on the crystal's structure and ground state.", "Against the structure on which the magnetic orders were first compared, the lowest one's relaxation strains the crystal by up to 1.2%."]}, "run_times": {"this_property": ["Our DFT code, r²SCAN single point with Bader charges (20 atoms, 490 k-points, spin-polarised): 54 s on 16 vCPUs (AMD EPYC)."]}}